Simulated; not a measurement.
{"formula": "Co2GaGe", "space_group": "Fm-3m", "property": "relaxed structure and formation energy", "method": {"name": "r²SCAN", "program": "dft", "known_error": "On magnetic metals in our tests, it missed measured formation enthalpies by 0.08 eV per atom and volumes by 2% on average. Its competing phases and elements may have used any of our builds. Put on one zero, their energies agreed within 0.13 meV per atom in nine of ten, but about one magnetic run in fifty ended in another state."}, "notes": ["A learned potential took the relaxation's first steps, and DFT finished it. No distortion of lower symmetry was looked for, except any that an order of spins or orbitals brings, so the crystal may be unstable against one.", "The hull is built from a list of measured and predicted phases of these elements, in the same method. Most of those were relaxed by a learned potential and then loosely by DFT, which in a few left the potential's cell as it was.", "In our tests the cohesive energies of 22 transition metals missed by 0.4 eV per atom on average, and a compound carries its elements' errors in proportion.", "The states at the Fermi level are averaged over about 0.1 eV.", "The formation energy is relative to ferromagnetic fcc Co (lower in r²SCAN than its usual form), α-Ga and diamond Ge.", "Our list of phases has no other structure of this formula, so none was compared.", "r²SCAN puts the magnetic metals Cr, Fe and Co too low in energy beside many of their compounds, so one that has been made can seem unstable, most of all where that element is among its competing phases. In our tests, the formation energies of CoSb, Co₂P, Zr₂Co, HfCo₂, FeGe, FeSi and Cr₃Si lay about 0.1 to 0.2 eV per atom above measured ones, but those of Pt's alloys with Cr or Fe (CrPt₃, FePt, FePt₃ and Fe₃Pt) lay about as far below.", "r²SCAN can give a metal moments that are too large, or that the real one lacks, and can choose the wrong order."], "structure": {"cell": {"a": 5.734}, "sites": [["Co", "8c", 0.25, 0.25, 0.25], ["Ga", "4a", 0, 0, 0], ["Ge", "4b", 0.5, 0.5, 0.5]], "relaxed_in": "r²SCAN", "before_relaxation": {"source": "a calculated one from the Alexandria database", "space_group": "Fm-3m", "cell": {"a": 5.802}, "sites": [["Co", "8c", 0.25, 0.25, 0.25], ["Ga", "4a", 0, 0, 0], ["Ge", "4b", 0.5, 0.5, 0.5]]}}, "values": {"formation_energy_eV_per_atom": -0.06, "energy_above_hull_meV_per_atom": 87, "cohesive_energy_eV_per_atom": 4.1, "band_gap_eV": 0.0, "states_at_fermi_level_per_eV_per_atom": 0.31, "unenhanced_sommerfeld_coefficient_mJ_per_K2_per_mol_of_atoms": 0.73, "density_g_per_cm3": 9.17, "volume_Å3_per_atom": 11.78, "magnetic_order": "ferromagnetic", "kind_of_order_is_decided_in_this_method": true, "net_moment_μB_per_formula_unit": 1.45, "dimensions_of_bonding": 3, "is_polar": false, "nearest_neighbours_Å": {"Co–Ga": 2.48, "Co–Ge": 2.48}, "neighbours": {"Co": "4 Ge at 2.48 Å, 4 Ga at 2.48 Å and 6 Co at 2.87 Å", "Ga": "8 Co at 2.48 Å and 6 Ge at 2.87 Å", "Ge": "8 Co at 2.48 Å and 6 Ga at 2.87 Å"}, "lowest_mixture_of_other_formulas": [{"formula": "CoGa", "space_group": "Pm-3m", "share_of_atoms": 0.5, "formation_energy_eV_per_atom": -0.189, "structure_is_from": "the Materials Project"}, {"formula": "CoGe", "space_group": "Pnma", "share_of_atoms": 0.5, "formation_energy_eV_per_atom": -0.104, "structure_is_by_analogy": true}], "energy_above_that_mixture_meV_per_atom": 87}, "run_times": {"relaxation_and_ground_state": ["The learned potential PET-OMat, first guess at the structure, which DFT may not use (4 atoms): 8 s on 4 vCPUs (Intel Xeon).", "r²SCAN single point, 9 runs: from 3 s (4 atoms, 6×6×6 k-mesh, spin-polarised) to 16 s (8 atoms, 864 k-points, spin-polarised) on 4 vCPUs, summing to 57 s.", "r²SCAN single point (16 atoms, 216 k-points, spin-polarised, light settings): 3 s on one H100 GPU.", "r²SCAN relaxation (4 atoms, 9×9×9 k-mesh, spin-polarised, 5 steps): 8 s on 4 vCPUs (Intel Xeon 6975P-C).", "r²SCAN relaxation, 2 runs (spin-polarised): 8 s (4 atoms, 16×16×16 k-mesh, 4 steps) and 18 s (8 atoms, 392 k-points, 6 steps) on 16 vCPUs.", "r²SCAN single point (4 atoms, 9×9×9 k-mesh, spin-polarised, light settings): 31 s on 4 vCPUs (Intel Xeon 6975P-C).", "r²SCAN single point with band energies (4 atoms, 16×16×16 k-mesh, bands at 145 k-points, spin-polarised): 14 s on 4 vCPUs (Intel Xeon Platinum 8488C).", "Together these used 15 vCPU-minutes and 3 s of an H100."]}}